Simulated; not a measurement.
{"film": "amorphous In–Ga–Zn oxide (In:Ga:Zn = 1:1:4)", "defect": "an oxygen vacancy", "method": "Plane-wave PAW DFT in VASP 6.6.1, with the potentials In_d, Ga_d_GW, Zn, O and H, at 450 eV, in a periodic amorphous cell of about 72 metal atoms, made self-consistent at the one k-point (¼, ¼, ¼). Each run begins with a rough one in PBEsol, which in a charged cell gives a BRMIX warning, as it starts from neutral atoms. Every run is a single point at a structure that r²SCAN relaxed in our DFT code, in a cell that a learned potential had quenched. A defect's structure is a minimum from a search about one site. It needn't be the lowest there, nor its charge the stable one. The cell has one defect for about 100 O, and a uniform background cancels any charge. Its O are matched to the perfect film's by the least movement, which also names any vacant site, and a distance from the defect is from the nearest of that site and its H. r²SCAN and LAK are meta-GGAs, and HSE06 is a screened hybrid. A quadrupole coupling, as NMR sees it, is C_Q = eQV_zz/h, where V_zz is the largest principal value in size of the electric field gradient at the nucleus, with the atoms at rest and no spin. η is that tensor's asymmetry, from 0 to 1, and near 1 the sign of C_Q means little. Q is 2.85783 for ²H, −25.58 for ¹⁷O, 772 for ¹¹⁵In, 107 for ⁷¹Ga and 122 for ⁶⁷Zn, in mb (Pyykkö, Mol. Phys. 116, 1328, 2018), the last good to 8%. The cores are frozen, so their polarisation is left out. The atoms described are any H, any hydroxyl's O, the nearest metal to any H on metal and, where electrons are trapped, the nearby metal or pair of metals whose spheres gain most s electrons in r²SCAN. Beside an H, those must also match the metals that hold the electrons in our DFT code. If that leaves no O or no metal, the most changed one is added, which is that within 4 Å whose 1s level the defect moves most, up or down. In, Ga and Zn count as bonded to O within 2.65, 2.35 and 2.5 Å, and to H within 2.45, 2.2 and 2.25, and H to O within 1.3.", "film's_making": "The film is modelled by 6 cubic, periodic and stoichiometric cells of 156 atoms, with no surface and no hydrogen of their own. A learned potential cooled each from a melt, at 10 K/ps from 1,900 to 700 K, at no pressure. 2 more of this film's cells were dropped for beginning to crystallise. r²SCAN relaxed the cells to zero pressure, though a cube keeps a shear stress of about 1 GPa, and aged them: it put a vacancy (neutral, and +2) or a proton at each O, or a hydride beside each metal atom, relaxed, undid that and relaxed again, and kept any form that was over 0.04 eV lower with no O–O or metal–metal bond. A wider search can still find lower ones. A sputtered or ALD film isn't made so, and its structure may differ.", "known_errors": "Against PySCF's r²SCAN with all electrons in 11 small molecules, the gradients at In, Ga and Zn were on average 10 to 12% too small with the usual potentials, and 2 to 4% with semicore ones, which free the next s and p shells. With either they were about 4% too small at O, and 3% too large at H. In four cells of amorphous InGaZnO₄, semicore potentials raised In's by 10%, Ga's by 9% and Zn's by 4%. No value here is corrected for that. In five defects' cells with the usual potentials, a cutoff of 600 eV or four k-points moved an element's in r²SCAN by under 1% on average. No larger cell was tried, and no second code has repeated a film.", "lab_check": "Against seven measured couplings of Zn, Ga and O in crystalline oxides and hydroxides, r²SCAN's median miss was 20%, which misses our bar of 15%, LAK's 20% and HSE06's 18%. r²SCAN's were 20 to 26% too small at three Ga, 43% at the one Zn, and up to 17% too large at three O. With semicore potentials, which we tried afterwards, its median miss was 18%. We found none at In or H, or in a film.", "series": "Quadrupole couplings: oxygen vacancies in amorphous In–Ga–Zn oxide (In:Ga:Zn = 1:1:4)", "cell": {"name": "cell 4, site 130", "atoms_with_no_defect": "In12 Ga12 Zn48 O84", "side_Å": 12.52, "film's_density_g/cm³": 5.7}, "charge": "+2", "metals_about_the_vacant_site_in_the_perfect_film": "InGaZn", "atoms_within_4_Å_of_the_defect_or_described_below,_by_their_numbers_in_this_cell,_xyz_in_Å": "the vacant site: 0.00 0.00 0.00; In 2: -0.08 -1.65 1.48; Zn 37: 1.09 1.98 -0.52; O 134: -0.48 2.07 -1.62; O 126: -0.04 -2.80 -0.22; O 116: 2.19 -1.31 1.21; Ga 23: -0.56 -2.07 -1.86; O 107: 1.54 2.07 1.33; O 84: 0.27 -0.82 -2.88; O 85: -2.25 -1.38 -1.52; O 120: -2.10 -1.35 1.76; Zn 53: 1.99 0.41 2.32; O 145: 0.39 -0.37 3.16; O 86: -1.66 1.62 2.26; Zn 42: -0.20 2.77 1.89; Zn 56: -0.53 0.91 -3.22; Zn 70: -3.30 -1.09 0.10; O 127: 2.61 1.92 -1.64; Zn 31: -3.07 1.90 1.12; Ga 13: -1.55 3.47 -1.07; In 10: -1.79 -0.05 3.53", "about_this_form": ["The perfect film here is a lower form of the cell, to which the search for this defect led."], "nuclei": [{"nucleus": "¹⁷O of atom 107", "is": "the most changed O within 4 Å", "neighbours_(and_how_many_O_each_metal_has)": "Zn at 1.91 Å (3 O), Zn at 1.96 Å (4 O), Zn at 1.98 Å (4 O), Zn at 2.02 Å (4 O)", "from_the_defect_Å": 2.9, "in_the_perfect_film": "Zn at 1.93 Å (4 O), Zn at 1.96 Å (4 O), Zn at 1.97 Å (4 O), Zn at 2.03 Å (4 O)", "moved_from_there_Å": 0.06, "in_the_perfect_film_in_r²SCAN": {"C_Q_MHz": 1.11, "η": 0.35}, "C_Q_MHz": {"r²SCAN": 1.15, "LAK": -1.17, "HSE06": 1.19}, "η": {"r²SCAN": 0.98, "LAK": 0.9, "HSE06": 0.87}}, {"nucleus": "⁶⁷Zn of atom 37", "is": "the most changed metal within 4 Å", "neighbours": "O at 1.89, 1.91 and 1.92 Å; nearest metal Zn at 2.85 Å", "from_the_defect_Å": 2.32, "in_the_perfect_film": "O at 1.89, 1.90, 2.03 and 2.14 Å; nearest metal Zn at 2.93 Å", "moved_from_there_Å": 0.54, "in_the_perfect_film_in_r²SCAN": {"C_Q_MHz": -30.0, "η": 0.87}, "C_Q_MHz": {"r²SCAN": 51.6, "LAK": 52.6, "HSE06": 52.3}, "η": {"r²SCAN": 0.12, "LAK": 0.12, "HSE06": 0.15}}], "other_atoms_within_4_Å": {"columns": "the atom (and its neighbours), its distance from the defect in Å, C_Q in MHz in the perfect film in r²SCAN, the same here in r²SCAN, LAK and HSE06, and η here in r²SCAN", "rows": ["In 2 (5 O, was 6 O) 2.22 -111 309 304 330 0.29", "O 134 (GaZn2, was InGaZn2) 2.67 2.85 4.45 4.11 4.64 0.49", "O 126 (InGaZn2) 2.80 1.50 2.51 2.24 2.69 0.17", "O 116 (InGaZn2) 2.82 3.25 3.20 3.07 3.32 0.46", "Ga 23 (4 O) 2.84 18.9 24.6 24.6 25.6 0.38", "O 84 (InGaZn) 3.01 4.95 4.13 3.82 4.30 0.64", "O 85 (InGaZn) 3.04 3.98 4.56 4.24 4.77 0.51", "O 120 (In2Zn2) 3.05 -2.23 2.27 2.12 2.42 0.64", "Zn 53 (4 O) 3.09 19.6 19.1 19.4 -19.8 0.99", "O 145 (In3Zn) 3.21 1.05 1.70 1.64 1.72 0.77", "O 86 (InZn2) 3.24 4.23 4.33 3.98 4.54 0.11", "Zn 42 (4 O) 3.36 17.3 -14.1 -14.3 -14.7 0.18", "Zn 56 (4 O) 3.38 -11.0 -11.9 -11.9 -12.0 0.72", "Zn 70 (4 O) 3.47 18.8 25.2 25.7 25.4 0.47", "O 127 (In2Zn) 3.64 5.28 4.91 4.53 5.15 0.46", "Zn 31 (3 O) 3.78 53.8 52.5 53.5 53.4 0.38", "Ga 13 (4 O) 3.94 -14.8 -18.2 -18.1 -19.0 0.20", "In 10 (6 O) 3.96 112 151 151 159 0.62"]}, "run_times": ["r²SCAN ground state, with core levels and field gradients, in VASP, 2 runs (155 to 156 atoms): 528 to 578 s each on 16 vCPUs (AMD EPYC, Intel Xeon).", "LAK ground state, with core levels and field gradients, in VASP (155 atoms): 871 s on 16 vCPUs (AMD EPYC).", "HSE06 ground state, with core levels and field gradients, in VASP (155 atoms): 2,611 s on 16 vCPUs (AMD EPYC)."]}